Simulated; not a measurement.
{"formula": "Si", "space_group": "Fd-3m", "property": "relaxed structure and ground state", "method": {"name": "r²SCAN", "program": "VASP 6.6.1", "in_general": "The crystal is relaxed with density functional theory in VASP, a plane-wave PAW code, using r²SCAN, a meta-GGA functional, with spin. DFT starts from a learned potential's guess (PET-MAD or PET-OMat) where that lies near the starting structure, and from the starting structure too where the guess goes far. A few collinear magnetic orders are tried wherever a moment survives, and the relaxation keeps the starting symmetry unless such an order lowers it. All this is at 0 K, for perfectly ordered crystals, without zero-point energy, spin–orbit coupling, a Hubbard U or long-range dispersion forces. VASP gives the energies, forces and stresses, and our own optimiser moves the atoms and the cell, with the stress corrected for the finite cutoff."}, "values": {"volume_Å3_per_atom": 20.13, "density_g_per_cm3": 2.32, "formation_energy_eV_per_atom": 0.001, "cohesive_energy_eV_per_atom": 4.67, "band_gap_eV": 0.78, "least_direct_gap_eV": 2.76, "magnetic_order": "none"}, "structure": {"origin_choice": 2, "cell": {"a": 5.441}, "sites": [["Si", "8a", 0.125, 0.125, 0.125]], "relaxed_in": "r²SCAN", "starting_structure": "a measured one from the Crystallography Open Database", "before_relaxation": {"space_group": "Fd-3m", "origin_choice": 2, "cell": {"a": 5.431}, "sites": [["Si", "8a", 0.125, 0.125, 0.125]]}}, "measured": ["Measured at an unlisted temperature: a = 5.431 Å (Nyman et al., Journal of the American Chemical Society, 2009; COD 4104917). The relaxed volume is 0.6% larger."], "notes_on_the_results": {"notes": ["Relaxed Si: space group Fd-3m, 2 atoms in the primitive cell, 20.13 Å³ per atom, 2.32 g/cm³", "Neighbours: Si has 4 Si at 2.36 Å [tetrahedron].", "Formation energy: 0.001 eV per atom, from Si (space group Fd-3m).", "Magnetism: no moments survive from a start with parallel spins.", "Band gap (r²SCAN): 0.78 eV, indirect, from Γ to a point near k = (0.86, 0, 0). The least direct gap is 2.76 eV, at Γ. Here k is in the reciprocal axes of the conventional cell."]}, "run_times": {"this_calculation": ["VASP, r²SCAN single point, 2 runs (2 atoms): 15 s (8×8×8 k-mesh) and 18 s (5×5×5 k-mesh, spin-polarised, light settings) on 4 vCPUs (Intel Xeon).", "The learned potential PET-OMat, finite-difference Hessian to precondition DFT's relaxation (2 atoms): 13 s on 4 vCPUs (Intel Xeon).", "VASP, r²SCAN relaxation (2 atoms, 6×6×6 k-mesh, 2 steps): 20 s on 4 vCPUs (AMD EPYC).", "VASP, r²SCAN single point with band energies (2 atoms, 8×8×8 k-mesh, bands at 117 k-points): 40 s on 4 vCPUs (Intel Xeon).", "Together these used 7.1 vCPU-minutes."]}}